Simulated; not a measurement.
{"formula": "In2GaF5", "space_group": "C2/c", "property": "point defect", "of": {"defect": "Mg on Ga's site"}, "method": {"name": "r²SCAN+rVV10 supercell at one k-point, searched from several starting structures in PBEsol, relaxed in VASP, given its energies by single points in our DFT code, corrected for its size, and set against HSE06's band edges", "program": "VASP 6.6.1 for the supercells' structures, with our DFT code for their energies, our DFT code for the band edges and the permittivity, and pydefect 0.10.1 for the correction", "known_error": "Twenty-four acceptors' levels were 0.26 eV from measured ones on average, and mostly too deep, and localised holes were up to 0.8 eV too deep; formation energies were 0.5 eV off for Schottky and Frenkel pairs, nearly all in halides, and a like calculation of neutral oxygen vacancies was 0.8 eV off. All those tests but the oxygen vacancies' had VASP's energies for the supercells, and not our DFT code's. The cells weren't relaxed again in our DFT code, which would usually change the energies only slightly. A capture's relaxation and emission peak are more sensitive to that."}, "notes": ["Charges from +1 to −1 were calculated, in a supercell of 80 atoms whose images lie 10.8 Å apart. There, at one mean-value k-point, away from Γ, VASP relaxed eight defect structures with PBEsol, and then, with r²SCAN+rVV10, the best at each charge that the defect held. A relaxation stops, often at its first step in the second functional, once it is predicted to gain under 4 meV more in the first or 8 meV in the second, and that gain is counted. One that runs out of steps may have up to 50 meV left. The size correction (after Kumagai and Oba) uses a static permittivity of 12 to 40 by axis.", "The remaining notes are on the crystal's structure and ground state.", "The gap of a halide in r²SCAN+rVV10 is typically 25 to 35% too narrow, by our tests."], "caution": "Some of these results are doubtful; see the notes after them.", "values": {"host_band_gap_eV": 2.91, "stable_charges": [0, -1], "further_charges_may_be_stable": true, "transition_levels": [{"charges": "0/-1", "above_valence_band_eV": 1.04, "below_conduction_band_eV": 1.87, "kind": "hole localised at the defect"}], "formation_energy_with_fermi_level_at_valence_band_top_eV": {"0": 1.0, "-1": 2.04}, "formation_energy_with_fermi_level_in_mid_gap_eV": 0.59, "growth_for_these_energies": {"favours_the_defect": "most", "chemical_potentials_from_elements_at_0_K_eV": {"Mg": -4.03, "Ga": -0.39}, "in_equilibrium_with": ["the phases into which the crystal would decompose, in its place", "elemental In", "solid GaF₃ from the Materials Project", "solid InGaF₆ from Alexandria", "solid MgF₂ from the Materials Project"]}, "unpaired_electrons": {"0": 1, "-1": 0}, "capture_of_a_carrier": {"charge_before": 0, "captures": "electron", "zero_phonon_line_eV": 1.87, "relaxation_energy_eV": 1.15, "mean_phonon_energy_meV": 33, "huang_rhys_factor": 34.5, "classical_barrier_to_nonradiative_capture_eV": 0.11, "emission_peak_if_radiative_eV": 0.72, "emission_width_at_300_K_eV": 0.61}}, "structure": {"cell": {"a": 17.785, "b": 4.967, "c": 7.229, "beta": 123.61}, "sites": [["In", "8f", 0.1591, 0.5361, 0.5122], ["Ga", "4a", 0, 0, 0], ["F", "4e", 0, 0.8447, 0.25], ["F", "8f", 0.062, 0.3107, 0.1622], ["F", "8f", 0.111, 0.1574, 0.6039]], "relaxed_in": "r²SCAN+rVV10", "starting_structure": "a calculated one from the Alexandria database"}, "ground_state": {"method": "r²SCAN+rVV10", "program": "our DFT code", "energy_above_hull_meV_per_atom": 35, "magnetic_order": "none"}, "notes_on_the_results": {"notes": ["Aligned by the mean electrostatic potential, HSE06's valence-band top lies 0.22 eV below r²SCAN+rVV10's, and its conduction-band bottom 0.29 eV above r²SCAN+rVV10's, whose gap is 2.39 eV with the supercell's settings. Unless it is said below, a deep level stays put while those edges move, so its depth changes by that edge's shift.", "The formation energies and levels are from single points in our DFT code with r²SCAN+rVV10, at the same k-point, on the structures that VASP relaxed: the perfect cell's and the defect's at charges of +1, 0 and −1, and also as the trapped hole distorts it. The elements' energies are our DFT code's too, as the chemical potentials are. The structures, the spins, the orbitals that decide which states count and the relaxation that follows a capture are VASP's. So are r²SCAN's own gap and band edges above, and the energy by which the perfect crystal traps a carrier, which therefore compares only roughly with the energies here.", "At the level (0/−1) the hole is localised on a single In (one with 3 F neighbours). Its energy is taken from the orbital that it empties, in the distorted cell with that orbital filled, since r²SCAN would spread it out, and moves with the valence-band top from r²SCAN to HSE06. It isn't known whether the defect can turn positive, since no starting structure put a second hole into the first one's distortion.", "At a charge of −1, it has 6 F at 1.93 to 2.02 Å, where Ga had 6 F at 1.85 to 1.96 Å. At a charge of 0 the defect has the localised hole. 60% of its orbital is on one In, with 6% on one F nearby. The In's 3 bonds to F, of 2.35 to 2.46 Å, shorten by between 0.11 and 0.24 Å. The In moves 0.46 Å relative to those neighbours.", "These energies put the crystal 35 meV per atom above its competing phases of other formulas, so it is taken as level with them, which narrows the chemical potentials' range or fixes them.", "At a charge of 0 the defect can capture an electron from the conduction-band bottom, which frees 1.87 eV. The atoms then move, by 6.5 amu^½ Å in mass-weighted distance, and give 1.15 eV to phonons, so the emission peaks at 0.72 eV. Of that relaxation, 0.31 eV is the correction for the cell's size, mostly for the ions' polarisation beyond it. The motion and its forces are only those within the cell. By the forces that set off that motion, the phonons' mean energy is 33 meV, and so the Huang–Rhys factor is 34. That makes the band 0.46 eV wide at half its height in the cold, and 0.61 eV at 300 K. The two states' parabolas cross 0.11 eV up, which is the classical barrier to capture without light. Any error in HSE06's gap passes into these energies. Stiff modes rule the phonons' mean energy, so the Huang–Rhys factor is a lower bound. The electron is taken from its band's edge, though by this method it first traps itself in this crystal, by 0.45 eV, which would lower the zero-phonon line by as much. In our tests in GaN, this method's emission peaks were 0.15 to 0.9 eV too low.", "By this method a hole also traps itself in the perfect crystal, by 0.69 eV, so no more than the rest of its depth binds it to the defect.", "F₂ is taken as no richer than at 1000 K and 1 bar, and all else is at 0 K. With the Fermi level less than 0.87 eV below the conduction-band bottom its energy is below zero, so it would form until it had pushed the Fermi level back.", "Only the nearest neighbours are listed, so longer bonds may be left out. HSE06 often makes so wide a gap too narrow, by a few tenths of an eV or, in the widest, by over 2 eV, so levels may lie further from one edge or both than is given, and one just inside the true gap may be missed. The edges' error also passes into the formation energies of charged states, and of those with a shallow or localised carrier.", "The remaining notes are on the crystal's structure and ground state.", "The crystal's relaxation moved far from the starting structure."]}, "run_times": {"this_property": ["Our DFT code, r²SCAN single point (16 atoms, 50 k-points): 10 s on 4 vCPUs (AMD EPYC).", "Our DFT code, r²SCAN single point (16 atoms, 160 k-points): 9 s on 16 vCPUs (AMD EPYC).", "Our DFT code, r²SCAN single point with band energies (16 atoms, 50 k-points, bands at 102 k-points): 12 s on 16 vCPUs (AMD EPYC).", "Our DFT code, r²SCAN single point with band energies, 2 runs (16 atoms, 50 k-points): 13 s (bands at 17 k-points) and 16 s (bands at 31 k-points) on 4 vCPUs (AMD EPYC).", "Our DFT code, HSE06 single point with band energies (16 atoms, 50 k-points, bands at 4 k-points): 2.8 min on 16 vCPUs (AMD EPYC).", "Our DFT code, r²SCAN single point with band energies (16 atoms, 72 k-points, bands at 4 k-points): 13 s on 4 vCPUs (AMD EPYC).", "Our DFT code, r²SCAN DFPT Γ-point phonons, permittivity and Born charges with their ground state (16 atoms, 72 k-points, further k-points of its own for the field's response): 65 s on 16 vCPUs (AMD EPYC).", "pydefect, finite-size charge corrections, 14 runs: 2 to 5 s each on 4 vCPUs, summing to 42 s.", "Our DFT code, r²SCAN+rVV10 single point, 5 runs (80 atoms, 1 k-point): from 39 s to 2.6 min (spin-polarised) on 4 vCPUs (Intel Xeon), summing to 7.9 min.", "Our DFT code, r²SCAN+rVV10 single point with band energies, 2 runs (16 atoms, 72 k-points): 27 s (bands at 4 k-points) and 28 s (bands at 15 k-points) on 4 vCPUs (Intel Xeon).", "Its runs, timed or not, include those on the perfect crystal, and any on an element, but not those behind its hull of competing phases."]}}